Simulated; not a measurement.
{"formula": "K5NbO5", "space_group": "C2/c", "property": "electric field gradients and quadrupole couplings", "method": {"name": "r²SCAN", "program": "dft", "known_error": "In our tests on 74 crystals, 83 quadrupole couplings of various elements lay typically 10% from the measured ones, and within 25% four times in five, though small ones can be far off."}, "notes": ["The gradients are for atoms at rest. Vzz is the tensor's principal value of largest size. A coupling is the size of eQVzz/h, for the isotope's tabulated quadrupole moment Q (Stone, IAEA, INDC(NDS)-0833, 2021). A site's number counts its element's sites in the structure's order.", "The remaining notes are on the crystal's structure and ground state.", "In a wide-gap oxide of Ti, V, Nb, Ta, Mo or W, the gap in r²SCAN is typically 0 to 15% below the measured edge of absorption, by our tests."], "caution": "Some of these results are doubtful; see the notes after them.", "structure": {"cell": {"a": 6.88, "b": 11.464, "c": 10.866, "beta": 108.07}, "sites": [["K", "4e", 0, 0.0647, 0.25], ["K", "8f", 0.1074, 0.1383, 0.5436], ["K", "8f", 0.1273, 0.4044, 0.0947], ["Nb", "4e", 0, 0.6518, 0.25], ["O", "4e", 0, 0.8193, 0.25], ["O", "8f", 0.154, 0.351, 0.6201], ["O", "8f", 0.218, 0.433, 0.8713]], "relaxed_in": "r²SCAN", "starting_structure": "a guess, made by putting other elements into another crystal's structure, and relaxing or resizing it with learned potentials"}, "values": {"sites": {"K1": {"Vzz_1e21_V_per_m2": -6.01, "asymmetry": 0.14, "isotope": "39K", "quadrupole_coupling_size_MHz": 8.77, "highest_NQR_line_MHz": 4.4}, "K2": {"Vzz_1e21_V_per_m2": 3.19, "asymmetry": 0.97, "isotope": "39K", "quadrupole_coupling_size_MHz": 4.65, "highest_NQR_line_MHz": 2.67}, "K3": {"Vzz_1e21_V_per_m2": -3.03, "asymmetry": 0.99, "isotope": "39K", "quadrupole_coupling_size_MHz": 4.42, "highest_NQR_line_MHz": 2.54}, "Nb": {"Vzz_1e21_V_per_m2": -9.57, "asymmetry": 0.08, "Vzz_axis": "towards a neighbouring O", "isotope": "93Nb", "quadrupole_coupling_size_MHz": 74.1, "highest_NQR_line_MHz": 12.3}, "O1": {"Vzz_1e21_V_per_m2": -2.91, "asymmetry": 0.19, "isotope": "17O", "quadrupole_coupling_size_MHz": 1.8, "highest_NQR_line_MHz": 0.536}, "O2": {"Vzz_1e21_V_per_m2": 0.65, "asymmetry": 0.28, "isotope": "17O", "quadrupole_coupling_size_MHz": 0.4, "highest_NQR_line_MHz": 0.118}, "O3": {"Vzz_1e21_V_per_m2": -3.37, "asymmetry": 0.3, "isotope": "17O", "quadrupole_coupling_size_MHz": 2.09, "highest_NQR_line_MHz": 0.616}}}, "ground_state": {"method": "r²SCAN", "program": "dft", "energy_above_hull_meV_per_atom": 0, "magnetic_order": "none"}, "notes_on_the_results": {"notes": ["By Löwdin's projections, Nb's d orbitals hold 3.22 electrons, and dxy + dx²−y² − (dxz + dyz)/2 − dz² is +0.07, with z along the axis of Vzz. These counts move charge from anions to cations, so they compare only between sites with like neighbours, and to about 0.03 electron. A positive imbalance makes Vzz more positive, but uneven p orbitals, which aren't counted, often outweigh it.", "Where the asymmetry is near 1, Vzz's sign and axis say little."]}, "run_times": {"this_property": ["r²SCAN single point with electric field gradients (22 atoms, 96 k-points): 9 s on 16 vCPUs (AMD EPYC).", "r²SCAN single point (22 atoms, 96 k-points): 20 s on 16 vCPUs (Intel Xeon).", "Together these used 7.7 vCPU-minutes."]}}